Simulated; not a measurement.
{"formula": "BaSrAl", "space_group": "I4mm", "property": "orbital make-up of the electronic states", "method": {"name": "r²SCAN, with Löwdin's projections of the states", "program": "our DFT code", "known_error": "In our tests on 61 crystals, our DFT code and VASP agreed within 0.05 eV on a centre and 1 point on a share nine times in ten, but another choice of orbitals often changes a share by 10 to 60% of itself, and typically moves a centre by 0.1 eV, or by 0.3 for an early metal's d and 0.7 for a metal's p."}, "notes": ["Our DFT code projects the states on free atoms' orbitals, made orthogonal by Löwdin's method, and our own script averages over energy, so counts and shares are approximate.", "A shell's centre is the mean energy of the middle 80% of its filled states, over all its element's atoms, and its marks are the means around their 10% and 90% points. Its count includes its share of the bonds, so a formally empty shell has one too.", "Energies are from the Fermi level, and states are counted down to −17 eV. A shell may have gaps between its marks, so its centre is a mean and needn't be a level. Weight in a distant band can pull a mark far out, and the centre too.", "Densities of states are of both spins, and are converged to about 5%, except beside narrow peaks and in dips. Those at the Fermi level are averaged over about 0.1 eV, so beside a steep edge they take in its tail.", "The rest of the states lies in shells that aren't named, such as most elements' outer s, or in no orbital, as between the atoms. Most metals' empty p shells aren't projected on, so their neighbours' counts and shares take in part of that weight.", "The empty d shells of Ba and Sr are projected on for the shares, and not for the counts.", "The d shells of Ba and Sr are wide enough to take in part of the neighbours' states, so their weight at the Fermi level can be too high.", "These states are calculated without spin–orbit coupling, which would split Ba 5p."], "caution": "The crystal's structure or ground state is in some doubt; see the notes after the results.", "structure": {"cell": {"a": 4.112, "c": 15.002}, "sites": [["Ba", "2a", 0, 0, 0], ["Sr", "2a", 0, 0, 0.256], ["Al", "2a", 0, 0, 0.6383]], "relaxed_in": "r²SCAN", "starting_structure": "a calculated one from the Alexandria database"}, "values": {"filled_shells": {"Ba 5p": {"electrons_per_atom": 6.0, "centre_eV": -14.35, "lower_mark_eV": -14.6, "upper_mark_eV": -14.1}, "Al 3p": {"electrons_per_atom": 3.0, "centre_eV": -1.06, "lower_mark_eV": -2.5, "upper_mark_eV": -0.3}}, "states_at_the_fermi_level_per_eV_per_atom": 0.68, "mean_states_per_eV_per_atom_in_ranges_from_the_fermi_level": {"−1.5 to 0 eV": 0.83, "−0.3 to 0 eV": 0.63, "0 to 0.3 eV": 0.69, "0 to 1.5 eV": 1.0}, "shares_at_the_fermi_level_percent": {"Al 3p": 32, "Ba 5d": 31, "Sr 4d": 21, "the rest": 16}, "states_at_the_fermi_level_per_eV_per_atom_of_its_element": {"Ba 5d": 0.64, "Sr 4d": 0.43, "Al 3p": 0.64}}, "ground_state": {"method": "r²SCAN", "program": "our DFT code", "energy_above_hull_meV_per_atom": 78, "magnetic_order": "ferromagnetic", "kind_of_order_is_decided_in_this_method": false}, "notes_on_the_results": {"notes": ["Within 1.5 eV of the Fermi level the density of states, per eV and atom and averaged over about 0.1 eV, is highest (1.51) at +1.40 eV. Within 1.5 eV of the Fermi level it is lowest (0.59) at −1.15 eV.", "The remaining notes are on the crystal's structure and ground state.", "The magnetic order is undecided, since no order with opposed spins was tried. DFT often gives a metal weak moments that the real one lacks, so this one's may not be real."]}, "run_times": {"this_property": ["Our DFT code, r²SCAN single point with density of states, 2 runs (3 atoms, 9×9×9 k-mesh, 17×17×17 k-mesh for the density of states, spin-polarised): 44 to 60 s each on 16 vCPUs (Intel Xeon).", "Of these, the runs added for the analysis of the shells (methods run: r²SCAN) used 16 vCPU-minutes.", "Of these, the runs added for the analysis of the Fermi level (methods run: r²SCAN) used 12 vCPU-minutes.", "A calculation may also rest on runs that weren't added for it."]}}